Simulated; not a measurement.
{"formula": "Sr6Sb3O2", "space_group": "I4/mmm", "property": "plasma frequency and Fermi velocity", "method": {"name": "r²SCAN+rVV10", "program": "The DFT code and BoltzTraP2 26.3.1", "known_error": "In our tests on 28 metals, its plasma frequencies missed the measured ones by 13% in the median and were mostly too high, most of all in the magnets Fe and FeSn, at 1.7 and 2.6 times the measured."}, "notes": ["BoltzTraP2 interpolated the bands from 456 irreducible k-points. The sums over the Fermi surface are at 300 K, without spin–orbit coupling. The plasma frequency is Drude's, unscreened. All electrons are taken to have one mean free path λ, which isn't calculated. Correlations that make electrons heavier are left out."], "values": {"plasma_frequency_eV": 1.82, "rms_fermi_velocity_1e5_m_per_s": 2.6, "resistivity_times_mean_free_path_1e-16_ohm_m2": 42.7, "lowest_plasma_frequency_eV": 1.09, "highest_plasma_frequency_eV": 2.09, "resistivity_times_mean_free_path_along_best_axis_1e-16_ohm_m2": 32.2, "resistivity_times_mean_free_path_along_worst_axis_1e-16_ohm_m2": 122}, "structure": {"cell": {"a": 4.972, "c": 26.502}, "sites": [["Sr", "4e", 0, 0, 0.3056], ["Sr", "8g", 0, 0.5, 0.0851], ["Sb", "2a", 0, 0, 0], ["Sb", "4e", 0, 0, 0.1768], ["O", "4e", 0, 0, 0.3969]], "relaxed_in": "r²SCAN+rVV10", "starting_structure": "a calculated one from the Alexandria database"}, "ground_state": {"method": "r²SCAN+rVV10", "program": "dft", "energy_above_hull_meV_per_atom": 72, "magnetic_order": "none"}, "notes_on_the_results": {"notes": ["The plasma frequency is 2.09 eV in the ab plane and 1.09 along c, with a root mean square of 1.82. On their own k-mesh, these sums have 0.56 states per eV and atom at the Fermi level.", "The resistivity times λ is 32.2 × 10⁻¹⁶ Ω m² in the ab plane and 122 along c, with a harmonic mean of 42.7."]}, "run_times": {"this_property": ["r²SCAN+rVV10 single point with band energies, 7 runs (11 atoms, 128 k-points): from 9 s (bands at 35 k-points) to 63 s (bands at 320 k-points) on 16 vCPUs, summing to 2.8 min.", "BoltzTraP2, band interpolation and Boltzmann transport, 4 runs (11 atoms, 7 bands): from 3 s (35 irreducible k-points) to 5 s (456 irreducible k-points) on 4 vCPUs (AMD EPYC), summing to 14 s.", "Together these used 46 vCPU-minutes."]}}